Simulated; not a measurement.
{"formula": "Au3Al2", "space_group": "Pnma", "property": "relaxed structure and formation energy", "method": {"name": "r²SCAN", "program": "our DFT code", "known_error": "On alloys and other crystals with few anions or none in our tests, it missed measured formation enthalpies by 0.05 eV per atom and volumes by 1.5% on average. Its competing phases and elements may have used any of our builds. Put on one zero, their energies agreed within 0.13 meV per atom in nine of ten, but about one magnetic run in fifty ended in another state."}, "notes": ["The values with spin–orbit coupling rest on a further run, with no atom moved. All the others leave it out. In our tests on six compounds, our DFT code and VASP differed by 0.01 eV per atom on average in the coupling's effect on the formation energy.", "The hull is built from a list of measured and predicted phases of these elements, in the same method. Most of those were relaxed by a learned potential and then loosely by DFT, which in a few left the potential's cell as it was.", "In our tests the cohesive energies of 22 transition metals missed by 0.4 eV per atom on average, and a compound carries its elements' errors in proportion.", "The states at the Fermi level are averaged over about 0.1 eV.", "A label such as Au1 counts that element's sites, in the structure's order.", "The formation energy is relative to fcc Au and fcc Al."], "values": {"formation_energy_eV_per_atom": -0.331, "energy_above_hull_meV_per_atom": 34, "cohesive_energy_eV_per_atom": 3.82, "band_gap_eV": 0.0, "states_at_fermi_level_per_eV_per_atom": 0.21, "unenhanced_sommerfeld_coefficient_mJ_per_K2_per_mol_of_atoms": 0.49, "density_g_per_cm3": 12.27, "volume_Å3_per_atom": 17.46, "magnetic_order": "none", "formation_energy_with_spin_orbit_eV_per_atom": -0.352, "band_gap_with_spin_orbit_eV": 0.0, "states_at_fermi_level_with_spin_orbit_per_eV_per_atom": 0.21, "dimensions_of_bonding": 3, "is_polar": false, "nearest_neighbours_Å": {"Au–Al": 2.56}, "neighbours": {"Au1": "5 Al (2 at 2.64, 2 at 2.68 and 1 at 2.84 Å) and 5 Au (1 at 2.79, 2 at 2.87 and 2 at 3.18 Å)", "Au2": "4 Al (1 at 2.62, 1 at 2.66 and 2 at 2.67 Å) and 5 Au (1 at 2.83, 2 at 2.92 and 2 at 3.18 Å)", "Au3": "5 Al (1 at 2.56, 2 at 2.65 and 2 at 2.72 Å) and 4 Au (1 at 2.79, 1 at 2.83 and 2 at 2.92 Å)", "Al1": "8 Au at 2.66 to 2.84 Å and 1 Al at 2.91 Å", "Al2": "6 Au at 2.56 to 2.65 Å and 1 Al at 2.91 Å"}, "lowest_mixture_of_other_formulas": [{"formula": "Au7Al4", "space_group": "P2_1/m", "share_of_atoms": 0.88, "formation_energy_eV_per_atom": -0.349, "structure_is_from": "our own calculations"}, {"formula": "AuAl2", "space_group": "Fm-3m", "share_of_atoms": 0.12, "formation_energy_eV_per_atom": -0.483, "structure_is_from": "the Materials Project"}], "energy_above_that_mixture_meV_per_atom": 34}, "structure": {"cell": {"a": 11.224, "b": 3.524, "c": 8.827}, "sites": [["Au", "4c", 0.0119, 0.25, 0.1276], ["Au", "4c", 0.2238, 0.25, 0.8509], ["Au", "4c", 0.3685, 0.25, 0.1139], ["Al", "4c", 0.3138, 0.25, 0.5725], ["Al", "4c", 0.4575, 0.25, 0.8472]], "relaxed_in": "r²SCAN", "before_relaxation": {"source": "a calculated one from the Alexandria database", "space_group": "Pnma", "cell": {"a": 11.358, "b": 3.562, "c": 8.882}, "sites": [["Au", "4c", 0.0159, 0.25, 0.1276], ["Au", "4c", 0.2239, 0.25, 0.8495], ["Au", "4c", 0.3692, 0.25, 0.1139], ["Al", "4c", 0.3123, 0.25, 0.5708], ["Al", "4c", 0.4577, 0.25, 0.8468]]}}, "notes_on_the_results": {"notes": ["DFT reaches this structure both by itself and after a learned potential has taken the relaxation's first steps. No distortion of lower symmetry was looked for, except any that an order of spins or orbitals brings, so the crystal may be unstable against one.", "Another structure of this formula, one built by analogy with a form of Au₃Ga₂, in space group Pnma too but with its atoms arranged differently, lies 27 meV per atom below the crystal. That structure has a formation energy of −0.358 eV per atom and 17.7 Å³ per atom, and is listed with 20 atoms in its primitive cell. On its own mesh of k-points, that structure's gap is zero in r²SCAN.", "No lower state came from starting with parallel spins."]}, "run_times": {"relaxation_and_ground_state": ["The learned potential PET-MAD, first guess at the structure, which DFT may not use (20 atoms): 12 s on 4 vCPUs (Intel Xeon).", "Our DFT code, r²SCAN single point, 3 runs (20 atoms): from 25 s (96 k-points, light settings) to 81 s (32 k-points, spin-polarised) on 4 vCPUs (Intel Xeon), summing to 2.6 min.", "Our DFT code, r²SCAN single point, 3 runs (20 atoms): from 15 s (96 k-points, spin-polarised, light settings) to 21 s (240 k-points) on 16 vCPUs (Intel Xeon), summing to 56 s.", "Our DFT code, r²SCAN relaxation, 3 runs (20 atoms): from 17 s (48 k-points, 5 steps) to 39 s (240 k-points, 6 steps) on 16 vCPUs (Intel Xeon), summing to 90 s.", "Our DFT code, r²SCAN single point with band energies (20 atoms, 144 k-points, bands at 144 k-points): 32 s on 16 vCPUs (Intel Xeon).", "Our DFT code, r²SCAN single point with density of states (20 atoms, 72 k-points, 576-point k-mesh for the density of states): 20 s on 16 vCPUs (Intel Xeon).", "Our DFT code, r²SCAN+SOC single point with density of states (20 atoms, 72 k-points, 576-point k-mesh for the density of states): 88 s on 16 vCPUs (Intel Xeon).", "Together these used 88 vCPU-minutes."]}}